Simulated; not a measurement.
{"formula": "AgMnPO4", "space_group": "P-1", "property": "electronic permittivity and Born charges", "method": {"name": "HSE06 perturbation theory, with the ions held, on the structure from r²SCAN+U (U = 1.7 eV on Mn), in its magnetic order", "program": "dft", "known_error": "In our tests of HSE06 on 15 magnetic insulators, beside four in which it gave no value or didn't finish, the electronic permittivity was typically 6% from the measured one, and no crystal's mean error was much over 10%, except in two compounds of Eu, whose values were 20 and 51% too high."}, "notes": ["The indices and the reflectance, at normal incidence, hold well below the gap and above the vibrations, and the polarisability is by Clausius and Mossotti's relation. A single permittivity is a mean over directions, and the single index and the reflectance follow from the mean electronic permittivity. The principal indices are listed lowest first, and the birefringence is their spread.", "Tensors have x along a and y in the plane of a and b, and a Born tensor is that of the atom at its site's listed position, with a row for each direction of the field. An element's sites are numbered in the structure's order.", "The structure's stability wasn't tested in HSE06.", "The remaining notes are on the crystal's structure and ground state.", "In our tests on oxides, the gap in r²SCAN with a U missed measured ones by 0.5 eV on average, and was about as often too wide as too narrow.", "r²SCAN+U can choose the wrong magnetic order, or give one to a crystal that really has none."], "structure": {"cell": {"a": 5.73, "b": 6.645, "c": 9.69, "alpha": 74.33, "beta": 80.47, "gamma": 77.67}, "sites": [["Ag", "2i", 0.1748, 0.4772, 0.2587], ["Ag", "2i", 0.3066, 0.6247, 0.6224], ["Mn", "2i", 0.2182, 0.8313, 0.9286], ["Mn", "2i", 0.339, 0.9341, 0.288], ["P", "2i", 0.1865, 0.1503, 0.5881], ["P", "2i", 0.3113, 0.2907, 0.9632], ["O", "2i", 0.0742, 0.7365, 0.3764], ["O", "2i", 0.1301, 0.1627, 0.9421], ["O", "2i", 0.2193, 0.1229, 0.4343], ["O", "2i", 0.2275, 0.5272, 0.904], ["O", "2i", 0.2327, 0.9326, 0.6988], ["O", "2i", 0.3455, 0.2357, 0.1265], ["O", "2i", 0.372, 0.2807, 0.6036], ["O", "2i", 0.4343, 0.7825, 0.1112]], "relaxed_in": "r²SCAN+U (U = 1.7 eV on Mn)", "starting_structure": "a calculated one from the Materials Project"}, "values": {"electronic_permittivity": 3.28, "refractive_index": 1.81, "principal_refractive_indices": [1.802, 1.812, 1.817], "birefringence": 0.015, "reflectance_below_the_gap": 0.083, "electronic_polarisability_Å3_per_formula_unit": 8.88, "electronic_permittivity_tensor": [[3.28, 0.01, -0.02], [0.01, 3.3, 0], [-0.02, 0, 3.26]], "born_charges_e": [{"site": "Ag1", "mean": 1.34, "tensor": [[1.01, -0.03, -0.06], [-0.05, 1.62, 0.12], [-0.07, 0.08, 1.37]]}, {"site": "Ag2", "mean": 1.36, "tensor": [[1.04, 0.07, -0.01], [0.07, 1.64, 0.04], [-0.03, 0.06, 1.39]]}, {"site": "Mn1", "mean": 2.48, "tensor": [[2.42, 0.04, -0.04], [0.04, 2.6, -0.01], [0, 0.08, 2.41]]}, {"site": "Mn2", "mean": 2.47, "tensor": [[2.31, 0, -0.12], [0.02, 2.51, 0.15], [-0.1, 0.09, 2.59]]}, {"site": "P1", "mean": 3.61, "tensor": [[3.78, -0.03, 0.09], [-0.04, 3.43, -0.1], [0.03, 0.01, 3.62]]}, {"site": "P2", "mean": 3.59, "tensor": [[3.66, -0.04, 0.09], [-0.04, 3.54, -0.12], [0.1, -0.26, 3.59]]}, {"site": "O1", "mean": -1.84, "tensor": [[-2.32, 0.28, 0.28], [0.46, -1.81, -0.21], [0.29, -0.19, -1.39]]}, {"site": "O2", "mean": -1.86, "tensor": [[-2.29, -0.47, 0.11], [-0.48, -2.0, -0.09], [0.03, -0.11, -1.29]]}, {"site": "O3", "mean": -1.86, "tensor": [[-1.23, 0.04, -0.08], [0.04, -1.75, -0.46], [-0.05, -0.44, -2.59]]}, {"site": "O4", "mean": -1.83, "tensor": [[-1.28, 0.07, -0.13], [0.07, -2.59, 0.37], [-0.11, 0.4, -1.63]]}, {"site": "O5", "mean": -1.87, "tensor": [[-1.32, 0, -0.17], [0.02, -2.16, 0.65], [-0.12, 0.57, -2.12]]}, {"site": "O6", "mean": -1.86, "tensor": [[-1.43, 0.15, -0.16], [0.08, -1.52, 0], [-0.17, 0.05, -2.62]]}, {"site": "O7", "mean": -1.85, "tensor": [[-2.26, -0.35, -0.11], [-0.51, -1.91, 0.01], [-0.12, -0.02, -1.38]]}, {"site": "O8", "mean": -1.88, "tensor": [[-2.1, 0.28, 0.3], [0.31, -1.62, -0.36], [0.33, -0.34, -1.93]]}]}, "ground_state": {"method": "r²SCAN+U", "program": "dft", "energy_above_hull_meV_per_atom": 0, "magnetic_order": "antiferromagnetic"}, "run_times": {"this_property": ["HSE06 single point (56 atoms, 12 k-points, spin-polarised): 94 s on 16 vCPUs (AMD EPYC).", "HSE06 DFPT permittivity and Born charges with their ground state (56 atoms, 12 k-points, further k-points of its own for the field's response, spin-polarised): 24 min on 32 vCPUs (AMD EPYC).", "Together these used 13 vCPU-hours."]}}